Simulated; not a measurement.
{"formula": "CuZn3O(PO4)2", "space_group": "C2/m", "property": "band gap and magnetic moments under pressure", "method": {"name": "r²SCAN, from cells of slightly less and more volume with the shape and atoms relaxed, at 0 K", "program": "dft", "known_error": "In our tests of r²SCAN on nine mostly stiff crystals without moments, the gap's dE/d ln V was on average 1.0 eV from the measured one and its dE/dP 7 meV per GPa, though a soft crystal's error per GPa can be many times that, and those tests say nothing of a magnet's slopes."}, "notes": ["The remaining notes are on the crystal's structure and ground state.", "r²SCAN can choose the wrong magnetic order, or give one to a crystal that really has none."], "caution": "Some of these results are doubtful; see the notes after them.", "structure": {"cell": {"a": 9.785, "b": 7.999, "c": 9.714, "beta": 119.28}, "sites": [["Cu", "4g", 0, 0.1893, 0], ["Zn", "4i", 0.1529, 0, 0.6111], ["Zn", "8j", 0.0115, 0.3044, 0.3317], ["P", "4i", 0.2415, 0, 0.3576], ["P", "4i", 0.2981, 0, 0.9989], ["O", "4h", 0, 0.179, 0.5], ["O", "4i", 0.1416, 0, 0.0055], ["O", "4i", 0.2666, 0, 0.8307], ["O", "4i", 0.3118, 0, 0.5431], ["O", "4i", 0.3821, 0, 0.3289], ["O", "8j", 0.1022, 0.3426, 0.9159], ["O", "8j", 0.1477, 0.1594, 0.2891]], "relaxed_in": "r²SCAN", "starting_structure": "a calculated one from the Materials Project"}, "values": {"gap_slope_with_pressure_meV_per_GPa": 6.1, "gap_slope_with_log_volume_eV": -0.84, "least_direct_gap_slope_with_log_volume_eV": -0.76, "log_moment_slope_with_log_volume": -0.07, "hydrostatic_bulk_modulus_GPa": 138}, "ground_state": {"method": "r²SCAN", "program": "dft", "energy_above_hull_meV_per_atom": 36, "band_gap_eV": 1.22, "magnetic_order": "antiferromagnetic"}, "notes_on_the_results": {"notes": ["With 2% less and more volume (steps of 0.02 in ln V), and the shape and atoms relaxed, in the same magnetic order, the pressure changes by +2.89 and −2.65 GPa, which is a bulk modulus of 138 GPa. Each 1% of volume changes a by 0.25%, b by 0.37% and c by 0.35%, and the angles too.", "The r²SCAN gap changes by +17 meV when squeezed and by −17 meV when stretched, so dE/d ln V is −0.84 eV and dE/dP is 6.1 meV per GPa.", "The least direct gap changes by +15 meV when squeezed and by −15 meV when stretched, so its dE/d ln V is −0.76 eV and its dE/dP is 5.5 meV per GPa.", "The integral of the spin density's size, which is 0.07 μB per atom, changes by +0.13% when squeezed and by −0.14% when stretched, so d ln m/d ln V is −0.07.", "In this method a strain lowers the structure's energy, so it is mechanically unstable, and these results are for it with its symmetry kept.", "A slope of under 1 eV in the volume is within the method's error, so even its sign is unsure.", "The remaining notes are on the crystal's structure and ground state.", "Without a U, the gap in r²SCAN of a compound with moments on an open d shell can be several times too narrow."]}, "run_times": {"this_property": ["r²SCAN relaxation in a fixed cell, 7 runs (60 atoms, 64 k-points, spin-polarised): from 69 s (2 steps) to 3.1 min (5 steps) on 16 vCPUs (AMD EPYC), summing to 15 min.", "r²SCAN single point with band energies, 3 runs (60 atoms, 64 k-points, spin-polarised): from 85 s (bands at 44 k-points) to 2.8 min (bands at 43 k-points) on 16 vCPUs, summing to 5.8 min.", "Together these used 5.6 vCPU-hours."]}}